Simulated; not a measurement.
{"formula": "RbSbS2", "space_group": "P-1", "property": "Mössbauer parameters", "of": {"nucleus": "121Sb"}, "method": {"name": "r²SCAN+rVV10", "program": "dft", "known_error": "In our tests its isomer shifts missed 16 measured ones by 0.5 mm/s on average, and its quadrupole couplings missed 83 measured ones of various elements, three of them Sb's, by 10% in the median."}, "notes": ["The parameters are for atoms at rest. Velocities are for the γ ray of 37.13 keV. The coupling is eQVzz, for the ground level's tabulated quadrupole moment Q of −543 mb (Stone, IAEA, INDC(NDS)-0833, 2021). A site's number counts its element's sites in the structure's order.", "The isomer shift is against InSb, from the density at the nucleus by a straight line that is fitted to the measured shifts of 16 sites. In our tests that line put InSb itself at +0.47 mm/s, and not at zero. How well it ranks similar crystals hasn't been tested.", "Spin–orbit coupling is left out, which can move the gradients at and beside Sb. In our tests it moved some heavy elements' by next to nothing, and Bi's in Bi₂Se₃ by over half.", "The remaining notes are on the crystal's structure and ground state.", "A measured crystal that otherwise matches it is reported with a distortion to a lower symmetry, which the calculated one lacks.", "The gap in r²SCAN+rVV10 is typically 20 to 30% too narrow, by our tests."], "caution": "The crystal's structure or ground state is in some doubt; see the notes after the results.", "structure": {"cell": {"a": 6.45, "b": 6.467, "c": 12.095, "alpha": 101.11, "beta": 99.47, "gamma": 103.97}, "sites": [["Rb", "2i", 0.1702, 0.4361, 0.3466], ["Rb", "2i", 0.2118, 0.8907, 0.0778], ["Sb", "2i", 0.2843, 0.9877, 0.5868], ["Sb", "2i", 0.3051, 0.4161, 0.8463], ["S", "2i", 0.2611, 0.0235, 0.8179], ["S", "2i", 0.2915, 0.3754, 0.6239], ["S", "2i", 0.3056, 0.4226, 0.0922], ["S", "2i", 0.3285, 0.983, 0.3665]], "relaxed_in": "r²SCAN+rVV10", "starting_structure": "a calculated one from the Materials Project"}, "values": {"sites": {"Sb1": {"isomer_shift_mm_per_s": -3.87, "quadrupole_coupling_mm_per_s": 11.79, "Vzz_1e21_V_per_m2": -26.9, "asymmetry": 0.59, "Vzz_axis": "at 45° to its shortest bond (to S)"}, "Sb2": {"isomer_shift_mm_per_s": -3.44, "quadrupole_coupling_mm_per_s": 12.28, "Vzz_1e21_V_per_m2": -28.0, "asymmetry": 0.72, "Vzz_axis": "at 49° to its shortest bond (to S)"}}, "mean_isomer_shift_mm_per_s": -3.66}, "ground_state": {"method": "r²SCAN+rVV10", "program": "dft", "energy_above_hull_meV_per_atom": 0, "magnetic_order": "none"}, "notes_on_the_results": {"notes": ["By Löwdin's projections, Sb1's valence shell holds 1.77 s and 2.51 p electrons, of which the p orbital along the axis of Vzz holds 1.01 electrons, and the two across it 0.75 each on average; Sb2's valence shell holds 1.75 s and 2.55 p electrons, of which the p orbital along the axis of Vzz holds 1.04 electrons, and the two across it 0.75 each on average. These counts move charge from anions to cations, so they compare only between sites with like neighbours, and to about 0.03 electron. In our tests such counts followed large changes of a gradient, but not always those of about 10%. In a few test crystals an s electron was worth about −19 mm/s of shift, and a p electron +1.", "The remaining notes are on the crystal's structure and ground state.", "Only estimates put some other structures of this formula higher, so one may still be lower. They rest partly on a stored DFT result in the DFT code's r²SCAN, shifted by a fit to the scale of the DFT code's r²SCAN+rVV10, and partly on a structure that a learned potential relaxed, and DFT didn't."]}, "run_times": {"this_property": ["r²SCAN+rVV10 single point with electric field gradients (16 atoms, 100 k-points): 16 s on 16 vCPUs (AMD EPYC).", "r²SCAN+rVV10 single point (16 atoms, 100 k-points): 22 s on 16 vCPUs (AMD EPYC).", "Together these used 10 vCPU-minutes."]}}